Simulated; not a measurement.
{"formula": "Ba2ZrVO6", "space_group": "I4/mmm", "property": "infrared spectrum", "method": {"name": "r²SCAN+U (U = 1 eV on V), from the harmonic vibrations at Γ and the Born charges, with those charges from Berry phases, and with the electronic permittivity in HSE06", "program": "dft", "known_error": "In our tests of r²SCAN on 200 measured infrared and Raman lines of 41 crystals, half of the frequencies were within 1.6% and nine in ten within 7%, soft ones worst, but no intensity was compared with a measurement; none of those tests was on a magnet."}, "notes": ["In our tests HSE06's electronic permittivity was 5% below the measured one in MnO, and 7 to 25% below PBEsol+U's in four oxides.", "By symmetry, the optical modes are 2A1g + 2B1g + B2g + 3Eg, seen in Raman spectra alone; 4A2u + 5Eu, seen in infrared spectra alone; and A2g + B1u, seen in neither.", "Only a few kinds of bond are examined in naming a mode's motion, so it may also stretch others.", "The magnetic order has less symmetry than the atoms, and the modes are averaged over its domains, so any splitting that it causes is left out.", "The lines are at their harmonic, transverse frequencies. Stability away from Γ wasn't calculated. Intensities are areas, averaged over directions and for a mole of the formula as it's written. A relative one has the largest as 100, and is null where symmetry forbids the line. Brackets give the direction of the field that is absorbed. Only the main shares of the kinetic energy are given.", "The remaining notes are on the crystal's structure and ground state.", "r²SCAN+U can choose the wrong magnetic order, or give one to a crystal that really has none.", "A U can give moments to a compound with one d electron that really has none, as it does the metal SrVO₃, and VO₂, whose ions really pair."], "caution": "Some of these results are doubtful; see the notes after them.", "values": {"infrared_active_lines": 9, "strongest_line_cm-1": 190, "its_intensity_km_per_mol": 6246, "total_intensity_km_per_mol": 16592, "highest_polar_longitudinal_frequency_cm-1": 744, "lines": [{"frequency_cm-1": 121, "symmetry": "A2u (∥ c)", "relative_intensity": 80, "raman_active": false, "kinetic_energy": "O 70%, Zr 26%"}, {"frequency_cm-1": 123, "symmetry": "Eg", "relative_intensity": null, "raman_active": true, "kinetic_energy": "Ba 100%"}, {"frequency_cm-1": 124, "symmetry": "B1g", "relative_intensity": null, "raman_active": true, "kinetic_energy": "Ba 100%"}, {"frequency_cm-1": 145, "symmetry": "Eg", "relative_intensity": null, "raman_active": true, "kinetic_energy": "O 100%"}, {"frequency_cm-1": 146, "symmetry": "A2u (∥ c)", "relative_intensity": 0, "raman_active": false, "kinetic_energy": "Ba 45%, Zr 32%"}, {"frequency_cm-1": 152, "symmetry": "Eu (⊥ c)", "relative_intensity": 17, "raman_active": false, "kinetic_energy": "Ba 45%, O 32%, Zr 15%"}, {"frequency_cm-1": 156, "symmetry": "A2g", "relative_intensity": null, "raman_active": false, "kinetic_energy": "O 100%"}, {"frequency_cm-1": 190, "symmetry": "Eu (⊥ c)", "relative_intensity": 100, "raman_active": false, "kinetic_energy": "O 58%, Zr 22%, V 20%"}, {"frequency_cm-1": 262, "symmetry": "B1u", "relative_intensity": null, "raman_active": false, "kinetic_energy": "O 100%"}, {"frequency_cm-1": 292, "symmetry": "Eu (⊥ c)", "relative_intensity": 17, "raman_active": false, "kinetic_energy": "O 79%, Zr 20%"}, {"frequency_cm-1": 330, "symmetry": "Eu (⊥ c)", "relative_intensity": 10, "raman_active": false, "kinetic_energy": "V 57%, Zr 24%, O 20%", "motion": "stretches V–O"}, {"frequency_cm-1": 386, "symmetry": "A2u (∥ c)", "relative_intensity": 8, "raman_active": false, "kinetic_energy": "V 74%, Zr 23%"}, {"frequency_cm-1": 391, "symmetry": "B1g", "relative_intensity": null, "raman_active": true, "kinetic_energy": "O 100%"}, {"frequency_cm-1": 392, "symmetry": "Eg", "relative_intensity": null, "raman_active": true, "kinetic_energy": "O 100%"}, {"frequency_cm-1": 460, "symmetry": "A1g", "relative_intensity": null, "raman_active": true, "kinetic_energy": "O 100%", "motion": "stretches V–O"}, {"frequency_cm-1": 483, "symmetry": "Eu (⊥ c)", "relative_intensity": 17, "raman_active": false, "kinetic_energy": "O 93%"}, {"frequency_cm-1": 485, "symmetry": "A2u (∥ c)", "relative_intensity": 17, "raman_active": false, "kinetic_energy": "O 99%", "motion": "stretches V–O"}, {"frequency_cm-1": 498, "symmetry": "B2g", "relative_intensity": null, "raman_active": true, "kinetic_energy": "O 100%", "motion": "stretches V–O"}, {"frequency_cm-1": 775, "symmetry": "A1g", "relative_intensity": null, "raman_active": true, "kinetic_energy": "O 100%", "motion": "stretches V–O"}]}, "structure": {"cell": {"a": 5.806, "c": 8.027}, "sites": [["Ba", "4d", 0, 0.5, 0.25], ["Zr", "2a", 0, 0, 0], ["V", "2b", 0, 0, 0.5], ["O", "4e", 0, 0, 0.2663], ["O", "8h", 0.2547, 0.2547, 0]], "relaxed_in": "r²SCAN+U (U = 1 eV on V)", "starting_structure": "a calculated one from the Alexandria database"}, "ground_state": {"method": "r²SCAN+U", "program": "dft", "energy_above_hull_meV_per_atom": 38, "magnetic_order": "antiferromagnetic"}, "notes_on_the_results": {"notes": ["The second strongest line, at 121 cm⁻¹, is 80% as strong as the strongest, so a small error could make them change places.", "The Born charges, as means over directions and each element's atoms, are 2.74 for Ba, 6.72 for Zr, 6.07 for V and −3.05 for O. A line's dipole needn't follow from the mean Born charges, since their principal values run from −5.62 to −1.90 for O.", "The remaining notes are on the crystal's structure and ground state.", "The lowest calculated mixture of competing phases rests on the fitted energy of V, with which that metal's compounds are usually off by 0.1 eV for each of its atoms, and seldom by over 0.3. Alloys and other metal-rich compounds of V are left out in r²SCAN+U, and one of them might lower the mixture."]}, "run_times": {"this_property": ["r²SCAN+U finite-difference Γ-point phonons with their ground state, 2 runs (20 atoms, spin-polarised): 14 min (108 k-points) and 36 min (360 k-points) on 16 vCPUs (Intel Xeon).", "r²SCAN+U single point with Berry-phase polarisation, 16 runs (20 atoms, 245 k-points, spin-polarised): 32 s to 3.1 min each on 16 vCPUs, summing to 19 min.", "HSE06 single point (20 atoms, 32 k-points, spin-polarised): 3.8 min on 16 vCPUs (Intel Xeon).", "HSE06 DFPT permittivity and Born charges with their ground state (20 atoms, 32 k-points, further k-points of its own for the field's response, spin-polarised): 7.5 min on 32 vCPUs (Intel Xeon).", "Together these used 23 vCPU-hours."]}}